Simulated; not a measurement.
{"formula": "Tm2ZnS4", "space_group": "Pnma", "property": "an insulator's quasiparticle gap, as photoemission measures it", "method": {"name": "G₀W₀, starting from the crystal as relaxed in r²SCAN", "program": "dft", "settings": {"start": "HSE06"}, "as_run": ["G₀W₀ from HSE06, by the DFT code, on the structure that r²SCAN relaxed in the DFT code, with the screening's full dependence on frequency and without spin–orbit coupling or phonons."], "by_quantity": ["band gap, least direct gap: G₀W₀ from HSE06"], "in_general": "One step of many-body perturbation theory corrects a starting functional's band edges for screened exchange and correlation. Excitons, phonons and spin–orbit coupling, which usually lower absorption edges, are left out. Started from r²SCAN it averaged 0.1 eV above 24 simple solids' measured gaps, and started from HSE06 0.3, scattering by 0.2. From r²SCAN, shallow filled d levels left gaps too narrow, by 1.4 eV in CuCl and 0.5 in ZnO, probably partly because our basis is incomplete. The DFT code calculates the quasiparticle levels. Our own scripts extrapolate them in plane waves and k-points, interpolate the corrections onto the crystal's denser bands, and for heavy atoms may estimate spin–orbit coupling from its effect in r²SCAN.", "caveats": ["Our PAW files hold the 4f electrons of Tm in the core, as those of a trivalent ion, so its 4f moments and levels are left out unless a method treats that shell by name."]}, "notes": ["G₀W₀ from HSE06, by the DFT code, on the structure that r²SCAN relaxed in the DFT code, with the screening's full dependence on frequency and without spin–orbit coupling or phonons.", "The 4f electrons of Tm are held in the core, so this is the gap between the other bands, and any 4f level inside it is missed. There is no harder PAW file with that core, so every run has the usual one for Tm."], "values": {"band_gap_by_G₀W₀_from_HSE06_in_eV": 4.25, "least_direct_gap_by_G₀W₀_from_HSE06_in_eV": 4.25, "excess_of_the_least_direct_gap_over_the_band_gap_by_G₀W₀_from_HSE06_in_eV": 0}, "structure": {"cell": {"a": 13.311, "b": 7.748, "c": 6.253}, "sites": [["Tm", "4a", 0, 0, 0], ["Tm", "4c", 0.2345, 0.25, 0.4962], ["Zn", "4c", 0.4084, 0.25, 0.912], ["S", "4c", 0.0707, 0.25, 0.7442], ["S", "4c", 0.4099, 0.25, 0.2761], ["S", "8d", 0.1681, 0.5121, 0.2436]], "relaxed_in": "r²SCAN", "starting_structure": "a measured one from the Crystallography Open Database"}, "notes_on_the_results": {"notes": ["Band gap by G₀W₀: 4.25 eV, direct, at Γ.", "In HSE06, G₀W₀'s two edge states lie 3.39 eV apart. With bare exact exchange in place of HSE06's exchange and correlation they would lie 9.7 eV apart, so screening takes back 5.5 eV. The quasiparticles' weights Z are 0.80 at the top and 0.82 at the bottom.", "Convergence: 8 k-points, with the screening and the empty bands cut off at 100 eV, give an unconverged 4.03 eV. Extrapolating the mesh, from 4 and 8 points, changes that by +0.02 eV. Extrapolating the basis, by runs with harder PAW files and cutoffs of up to 260 eV on a coarser mesh, from r²SCAN, and by a remainder that is fitted to higher cutoffs in small cells, changes it by +0.20 eV. The numerical error is about ±0.06 eV, mostly from the basis."], "on_the_method": {"caveats": ["The numerical error is about ±0.06 eV, mostly from the basis."], "uncertainty_of_the_calculation": {"band gap": "0.06 eV"}}}, "run_times": {"this_calculation": ["G₀W₀@HSE06 quasiparticle energies with their ground state, 2 runs (28 atoms, 1,580 bands, 100 eV screening cutoff): 2.3 min (4 k-points) and 3.7 min (8 k-points) on 16 vCPUs (AMD EPYC).", "G₀W₀@r²SCAN quasiparticle energies with their ground state, 2 runs (28 atoms, 2 k-points): 76 s (1,580 bands, 100 eV screening cutoff) and 2.0 min (1,708 bands, 105 eV screening cutoff) on 4 vCPUs (Intel Xeon).", "G₀W₀@r²SCAN quasiparticle energies with their ground state (28 atoms, 2 k-points, 3,236 bands, 165 eV screening cutoff): 84 s on 16 vCPUs (AMD EPYC).", "G₀W₀@r²SCAN quasiparticle energies with their ground state (28 atoms, 2 k-points, 6,271 bands, 260 eV screening cutoff): 6.4 min on 60 vCPUs (AMD EPYC).", "r²SCAN single point with band energies (28 atoms, 18 k-points, bands at 2 k-points): 20 s on 4 vCPUs (Intel Xeon).", "Together these used 8.6 vCPU-hours."]}}